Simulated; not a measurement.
{"material": "A free film of wurtzite (P6₃mc) GaN with (0001) faces, 7 layers of cations thick, in a 2×2 cell, at its crystal's own lattice, with 3 × (OH⁻ added on the polarisation's positive face and H⁺ added on its negative one) in the cell, doped with 1 × (1 Al for Ga) in the cell", "series": ["A free film of wurtzite (P6₃mc) GaN with (0001) faces, 7 layers of cations thick, in a 2×2 cell, at its crystal's own lattice, with 3 × (OH⁻ added on the polarisation's positive face and H⁺ added on its negative one) in the cell, doped with 1 × (a dopant's neutral group) in the cell. What changes is the dopant."], "method": "Plane-wave PAW DFT in VASP 6.6.1, with static nuclei and a 600 eV cutoff, on a neutral periodic film of Ga27AlN28H6O3 with 14 Å of vacuum and a dipole correction. It was cut from the crystal's r²SCAN+rVV10 structure (indexed on a cell of 3.185, 3.185 and 5.188 Å at 90.0°, 90.0° and 120.0°), with a face of 6.369 × 6.369 Å at 60.0°. Energies are on a 3×3 k-mesh. Levels are on a 3×3 one with Γ, which can miss a band's edge, and so are HSE06's energies, as differences from r²SCAN+rVV10's. One-shot HSE06 is HSE06's energy and levels on r²SCAN+rVV10's orbitals, without self-consistency. There is no vibrational energy, substrate or electrode. The cell has 28 cation sites, 4 in each layer, so the dopants aren't dilute. At each depth the learned potential PET-MAD, with an electrostatic term of ours, searched their sites and surroundings, from the undoped film's r²SCAN+rVV10 structure. The dopants stay in the named layers of cations, or for an anion beside them, and anything that only balances their charge may lie about a layer further. The middle is only 3 layers under a face's, so it isn't the bulk. The faces' water and hydroxyls start as in the undoped film. Their protons may move, and their O may be replaced or taken, but they weren't otherwise searched again. A vacancy is the undoped film's site that ends empty, so one at an adsorbed water's or hydroxyl's place means that this has filled the vacancy in the lattice. r²SCAN+rVV10 relaxed the lowest few, with every atom free and steps from PET-MAD, and the other functionals' values are single points on the lowest that keeps the phase, or failing that the lowest. For the solution energy the undoped film takes up 1 cation of wurtzite AlN and gives off 1 cation of wurtzite GaN. By our own mark, a doped film keeps its phase if the bonds of the half of its cations that lie furthest from the dopants are, as vectors, within 0.16 Å of the undoped film's on average.", "known_errors": ["r²SCAN+rVV10's segregation energies, against 4 estimated from annealed surfaces (Y in ZrO2 and Al2O3, Ca in MgO and Mg in Al2O3): 143% off on average (our mark is 50%), and 3 are too large in size; 4 of 4 have the right sign. This missed our marks. Their trends across dopants, and the solution energies, are unchecked.", "The crystals' ionisation energies in HSE06, one-shot or self-consistent, against 9 from photoemission on oxides and GaN: 7% off on average (our mark is 10%), and 3 are too large in size; the changes between them are 71% off (mark 50%), and 24 of 27 go the right way. This missed our marks.", "A search with twice the effort, from another seed, found a lower form, by over 0.05 eV a cell, in 3 of 35 of the dopants' depths that keep their phase. The largest gain was 1.05 eV a cell, or 70% of their mean solution energy.", "With hydrogen on the faces, the levels depend on which of several nearly tied arrangements is lowest. In 33 of our first 94 watered films with several forms, those within 0.1 eV of each other differed by over 0.5 eV in the vacuum's step, and by up to 1.9 eV, or 30% of an ionisation energy.", "In PBEsol, Quantum ESPRESSO's energies for each area differ from VASP's by 1.1% on average, in 82 of our bare films.", "On average over the 22 of our bare GaN films that had both, one-shot HSE06 differs from self-consistent HSE06 by 0.2% in the energy for each area, +0.15 eV (+2.4%) in the ionisation energy and -0.00 eV (-0.1%) in the gap.", "A dopant's own empty level may be further off. One-shot gaps are wider than self-consistent ones by 10% in TiO2, 32% in CeO2, and within 5% of them in our other compounds that had both.", "A doped film often has several nearly tied forms, and which is lowest can change the vacuum's step by 1 eV, or as much as its whole size."], "thickness_at_the_crystal's_density_nm": 1.82, "the_polarisation's_positive_face": "top", "segregation_energy_eV_per_Al": {"about": "The film's energy with the dopants there, over that with them in its middle.", "in the top layer": {"r²SCAN+rVV10": -0.512, "r²SCAN": -0.504, "PBEsol": -0.542, "LDA": -0.573, "one-shot HSE06": -0.516, "methods_agree_on_the_sign": "yes"}, "in the bottom layer": {"r²SCAN+rVV10": -0.023, "r²SCAN": -0.009, "PBEsol": 0.011, "LDA": -0.001, "one-shot HSE06": 0.002, "methods_agree_on_the_sign": "too close to tell"}}, "about_the_edges": "Against the vacuum beside each face. The film's own edges are its last filled and first empty levels, wherever in the film they lie.", "the_undoped_film's_own_edges_eV": {"r²SCAN+rVV10": {"top": {"ionisation_energy": 5.13, "electron_affinity": 2.92}, "bottom": {"ionisation_energy": 4.17, "electron_affinity": 1.96}, "gap": 2.2}, "one-shot HSE06": {"top": {"ionisation_energy": 5.69, "electron_affinity": 2.62}, "bottom": {"ionisation_energy": 4.73, "electron_affinity": 1.66}, "gap": 3.07}}, "about_the_sites": "Coordinations are Hoppe's effective ones, with their weighted bond lengths, and charges are Bader's.", "with_the_dopants": {"in the top layer": {"search": "PET-MAD relaxed 350 starts, of which 0 left the phase, and r²SCAN+rVV10 relaxed 3. Of PET-MAD's starts, 2 came from the forms that like dopants or hosts take. The others ended +0.32 and +0.34 eV from this one.", "r²SCAN+rVV10_change_in_the_bonds_far_from_them_A": 0.0, "that_change_in_each_layer_from_the_top_A": [0.07, 0.02, 0.0, 0.0, 0.0, 0.0, 0.0], "solution_energy_eV_per_Al": {"r²SCAN+rVV10": -0.473, "r²SCAN": -0.475, "PBEsol": -0.503, "LDA": -0.506, "one-shot HSE06": -0.478, "methods_agree_on_the_sign": "yes"}, "change_from_the_undoped_film_in_the_top's_vacuum_over_the_bottom's_eV": {"r²SCAN+rVV10": -0.06, "r²SCAN": -0.06, "PBEsol": -0.05, "LDA": -0.05}, "the_film's_own_edges_eV": {"r²SCAN+rVV10": {"top": {"ionisation_energy": 5.09, "electron_affinity": 2.83}, "bottom": {"ionisation_energy": 4.19, "electron_affinity": 1.93}, "gap": 2.26}, "one-shot HSE06": {"top": {"ionisation_energy": 5.65, "electron_affinity": 2.53}, "bottom": {"ionisation_energy": 4.75, "electron_affinity": 1.63}, "gap": 3.11}}, "r²SCAN+rVV10_sites": [{"what": "Al", "depth_under_the_top_layer_A": 0.11, "coordination": 4.9, "bond_A": 1.924, "bader_charge_e": 2.48}]}, "in the middle": {"search": "PET-MAD relaxed 175 starts, of which 0 left the phase, and r²SCAN+rVV10 relaxed 1. Of PET-MAD's starts, 1 came from the forms that like dopants or hosts take.", "r²SCAN+rVV10_change_in_the_bonds_far_from_them_A": 0.0, "that_change_in_each_layer_from_the_top_A": [0.0, 0.0, 0.02, 0.03, 0.01, 0.0, 0.0], "solution_energy_eV_per_Al": {"r²SCAN+rVV10": 0.039, "r²SCAN": 0.029, "PBEsol": 0.039, "LDA": 0.067, "one-shot HSE06": 0.038, "methods_agree_on_the_sign": "too close to tell"}, "change_from_the_undoped_film_in_the_top's_vacuum_over_the_bottom's_eV": {"r²SCAN+rVV10": 0.05, "r²SCAN": 0.05, "PBEsol": 0.05, "LDA": 0.05}, "the_film's_own_edges_eV": {"r²SCAN+rVV10": {"top": {"ionisation_energy": 5.14, "electron_affinity": 2.91}, "bottom": {"ionisation_energy": 4.13, "electron_affinity": 1.9}, "gap": 2.23}, "one-shot HSE06": {"top": {"ionisation_energy": 5.71, "electron_affinity": 2.62}, "bottom": {"ionisation_energy": 4.7, "electron_affinity": 1.61}, "gap": 3.09}}, "r²SCAN+rVV10_sites": [{"what": "Al", "depth_under_the_top_layer_A": 7.98, "coordination": 4.0, "bond_A": 1.897, "bader_charge_e": 2.42}]}, "in the bottom layer": {"search": "PET-MAD relaxed 351 starts, of which 0 left the phase, and r²SCAN+rVV10 relaxed 2. Of PET-MAD's starts, 3 came from the forms that like dopants or hosts take. The others ended +0.05 eV from this one.", "r²SCAN+rVV10_change_in_the_bonds_far_from_them_A": 0.0, "that_change_in_each_layer_from_the_top_A": [0.0, 0.0, 0.0, 0.0, 0.0, 0.01, 0.04], "solution_energy_eV_per_Al": {"r²SCAN+rVV10": 0.016, "r²SCAN": 0.02, "PBEsol": 0.05, "LDA": 0.066, "one-shot HSE06": 0.04, "methods_agree_on_the_sign": "too close to tell"}, "change_from_the_undoped_film_in_the_top's_vacuum_over_the_bottom's_eV": {"r²SCAN+rVV10": 0.1, "r²SCAN": 0.1, "PBEsol": 0.09, "LDA": 0.1}, "the_film's_own_edges_eV": {"r²SCAN+rVV10": {"top": {"ionisation_energy": 5.13, "electron_affinity": 2.91}, "bottom": {"ionisation_energy": 4.06, "electron_affinity": 1.84}, "gap": 2.22}, "one-shot HSE06": {"top": {"ionisation_energy": 5.69, "electron_affinity": 2.61}, "bottom": {"ionisation_energy": 4.63, "electron_affinity": 1.55}, "gap": 3.08}}, "r²SCAN+rVV10_sites": [{"what": "Al", "depth_under_the_top_layer_A": 15.76, "coordination": 3.9, "bond_A": 1.885, "bader_charge_e": 2.42}]}}, "r²SCAN+rVV10_structure_with_the_dopants_in_the_top_layer": {"cell_A": [[6.369, 0.0, 0.0], [3.185, 5.516, 0.0], [0.0, 0.0, 33.4]], "fractional_positions": {"H": "0.8380 0.7425 0.7902; 0.0206 0.0142 0.7878; 0.9571 0.4541 0.7872; 0.3360 0.3326 0.2098; 0.8309 0.8377 0.2098; 0.8308 0.3325 0.2098", "N": "0.9168 0.6028 0.7703; 0.0128 0.9997 0.7575; 0.3307 0.3221 0.7111; 0.8371 0.3444 0.6993; 0.1633 0.6666 0.6294; 0.6600 0.1695 0.6276; 0.1711 0.1672 0.6269; 0.6680 0.6688 0.6250; 0.3305 0.8336 0.5497; 0.8331 0.3323 0.5496; 0.8337 0.8356 0.5494; 0.3315 0.3364 0.5494; 0.6657 0.6677 0.4721; 0.1661 0.1674 0.4719; 0.6654 0.1679 0.4718; 0.1657 0.6678 0.4716; 0.8323 0.3345 0.3943; 0.8321 0.8345 0.3943; 0.3325 0.3343 0.3942; 0.3326 0.8344 0.3940; 0.6659 0.1677 0.3166; 0.1651 0.6671 0.3164; 0.1651 0.1689 0.3164; 0.6672 0.6669 0.3164; 0.3322 0.3344 0.2404; 0.8328 0.8338 0.2404; 0.8328 0.3344 0.2403; 0.3326 0.8342 0.2384", "O": "0.5143 0.5269 0.7598; 0.7897 0.8440 0.7034; 0.3697 0.8294 0.7000", "Ga": "0.1855 0.6409 0.7430; 0.6782 0.1989 0.7289; 0.1552 0.1467 0.7211; 0.3318 0.3339 0.6509; 0.8252 0.8373 0.6474; 0.3387 0.8312 0.6437; 0.8326 0.3360 0.6435; 0.1646 0.6665 0.5700; 0.6628 0.1681 0.5693; 0.1679 0.1681 0.5688; 0.6667 0.6683 0.5675; 0.3314 0.8341 0.4913; 0.8328 0.3333 0.4913; 0.3321 0.3352 0.4912; 0.8332 0.8348 0.4912; 0.6653 0.6679 0.4137; 0.1661 0.1672 0.4136; 0.6656 0.1678 0.4136; 0.1659 0.6680 0.4134; 0.8334 0.3353 0.3361; 0.8333 0.8325 0.3361; 0.3306 0.3352 0.3361; 0.3326 0.8343 0.3356; 0.6660 0.1675 0.2592; 0.1729 0.6745 0.2578; 0.6520 0.6745 0.2578; 0.1729 0.1536 0.2578", "Al": "0.6748 0.6434 0.7265"}}, "run_times": ["a crystal's r²SCAN+rVV10 relaxation in VASP, with steps from PET-MAD, 2 runs (4 atoms): 259 to 391 s each on 8 vCPUs (AMD EPYC).", "a search of the faces with the learned potential PET-MAD, 4 runs (14 to 65 atoms): 59 to 517 s each on 16 vCPUs (AMD EPYC, Intel Xeon).", "a film's r²SCAN+rVV10 relaxation in VASP, with steps from PET-MAD, 11 runs (65 atoms): 822 to 2,009 s each on 32 vCPUs (AMD EPYC, Intel Xeon).", "a search of the dopants' sites with the learned potential PET-MAD, 10 runs (65 atoms): 61 to 111 s each on 32 vCPUs (AMD EPYC, Intel Xeon).", "a search of the dopants' sites with the learned potential PET-MAD, 3 runs (65 atoms): 18 to 64 s each on 8 vCPUs (Intel Xeon).", "a film's single points in VASP, in r²SCAN+rVV10, r²SCAN, PBEsol and the LDA, with Bader's charges by critic2, 4 runs (65 atoms): 1,255 to 2,581 s each on 32 vCPUs (AMD EPYC, Intel Xeon).", "a film's one-shot HSE06 single point in VASP, after one in r²SCAN+rVV10, 4 runs (65 atoms): 1,059 to 1,681 s each on 32 vCPUs (AMD EPYC, Intel Xeon).", "a crystal's single points in VASP, in r²SCAN+rVV10, r²SCAN, PBEsol and the LDA, with Bader's charges by critic2 (16 atoms): 402 s on 16 vCPUs (AMD EPYC).", "a crystal's one-shot HSE06 single point in VASP, after one in r²SCAN+rVV10 (16 atoms): 633 s on 16 vCPUs (AMD EPYC).", "a crystal's single points in VASP, in r²SCAN+rVV10, r²SCAN, PBEsol and the LDA, with Bader's charges by critic2, 2 runs (4 atoms): 191 to 286 s each on 8 vCPUs (AMD EPYC).", "a crystal's one-shot HSE06 single point in VASP, after one in r²SCAN+rVV10, 2 runs (4 atoms): 129 to 320 s each on 8 vCPUs (AMD EPYC)."]}